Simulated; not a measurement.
{"material": "amorphous C₇₂Si₂₁H₇ at 1.979 g/cm³", "nominal_atomic_percent": {"C": 72.0, "H": 7.0, "Si": 21.0}, "how_its_cells_were_made": "Learned potentials (NEPs) cooled 6 melts of about 105 atoms (starting temperature 3700 to 4000 K) at 32 to 140 K/ps, at the stated density. Of several coolings of each, the amorphous one of lowest energy was annealed by the learned potential PET-MAD. The amorphous ones were 6 from NEP89. VASP, in r²SCAN+rVV10 without spin, then relaxed each glass's atoms at 0 K. Springs hindered gas molecules from forming while it was hot. The density is an input. So fast a quench leaves far more dangling bonds than a real film has, and the composition may really crystallise or unmix.", "cell": "Number 5 of 6. One cell's values scatter about the glass's.", "atoms_in_the_cell": {"C": 74, "H": 6, "Si": 22}, "structure": {"method": "A learned potential's quench, last relaxed in r²SCAN+rVV10 by our DFT code.", "cubic_cell_side_angstrom": 10.827, "positions_angstrom": {"C": [[8.95, 6.7, 9.99], [9.49, 2.21, 1.7], [2.94, 8.56, 3.86], [5.6, 6.11, 2.93], [3.97, 10.35, 2.62], [0.77, 2.98, 2.6], [6.94, 2.75, 4.7], [0.99, 7.64, 5.34], [1.85, 5.27, 6.0], [10.13, 5.11, 7.29], [1.65, 3.21, 3.72], [9.51, 7.98, 9.9], [2.19, 8.4, 5.02], [2.64, 4.33, 3.75], [7.27, 7.65, 3.46], [8.32, 1.58, 1.48], [2.08, 4.15, 0.7], [10.17, 10.3, 8.15], [8.41, 5.2, 5.11], [2.8, 5.13, 4.85], [7.46, 5.1, 4.05], [5.03, 4.86, 2.77], [7.43, 3.03, 9.7], [7.36, 10.79, 9.48], [9.34, 6.29, 5.28], [4.99, 7.44, 2.87], [4.14, 2.62, 1.33], [0.68, 1.16, 4.74], [7.57, 6.37, 9.78], [10.46, 1.04, 3.72], [4.72, 6.31, 6.12], [1.48, 10.36, 6.67], [7.55, 10.35, 2.79], [5.33, 10.74, 2.18], [0.86, 6.35, 10.81], [6.12, 8.37, 2.98], [10.62, 8.38, 5.01], [10.42, 2.07, 2.79], [0.17, 5.01, 8.45], [7.65, 2.86, 5.89], [3.59, 4.66, 2.54], [1.42, 4.5, 8.3], [8.47, 8.32, 3.85], [3.56, 7.59, 3.0], [9.82, 10.49, 3.89], [6.31, 9.72, 2.65], [6.94, 6.24, 3.43], [7.38, 0.88, 2.31], [3.33, 3.71, 1.45], [1.83, 5.73, 0.7], [4.78, 10.56, 0.66], [0.9, 3.47, 1.3], [5.81, 3.68, 2.82], [0.68, 10.78, 5.48], [9.46, 7.63, 4.66], [0.89, 6.4, 5.94], [3.56, 10.03, 1.37], [0.68, 9.7, 7.84], [10.37, 5.98, 6.22], [3.55, 9.87, 3.91], [8.4, 4.12, 6.03], [5.36, 2.51, 2.17], [7.69, 1.92, 6.94], [10.66, 9.82, 4.82], [6.85, 3.8, 3.82], [6.03, 1.23, 2.26], [8.67, 9.74, 3.44], [3.51, 10.32, 5.18], [1.97, 4.31, 6.96], [3.95, 5.83, 5.28], [1.57, 2.31, 4.79], [2.59, 9.44, 5.99], [9.11, 4.21, 7.23], [1.41, 8.78, 8.6]], "H": [[3.91, 0.45, 5.51], [4.11, 2.89, 5.75], [6.37, 1.85, 4.52], [2.66, 9.56, 0.97], [9.82, 0.02, 7.27], [0.81, 9.09, 0.46]], "Si": [[10.26, 3.16, 0.28], [4.53, 10.4, 8.07], [2.6, 0.86, 7.6], [4.15, 1.4, 10.74], [1.99, 1.46, 9.71], [8.65, 9.37, 8.97], [10.28, 1.36, 9.42], [2.71, 2.71, 6.25], [6.8, 4.76, 9.96], [3.09, 8.54, 7.72], [4.75, 6.79, 7.87], [2.91, 6.27, 2.02], [6.58, 0.71, 7.81], [5.77, 9.82, 10.0], [8.12, 1.39, 10.43], [4.63, 4.61, 9.06], [2.46, 3.79, 9.67], [8.73, 2.73, 8.27], [0.53, 8.13, 10.18], [6.61, 7.78, 8.99], [10.26, 5.36, 10.14], [5.65, 2.45, 9.09]]}}, "density": {"method": "It's an input.", "g_per_cm3": 1.98}, "pressure": {"method": "The static pressure at that density, in r²SCAN+rVV10 by our DFT code.", "known_error": "It was within 1.5 GPa of VASP's in 19 films. It depends on the quench, and isn't a prediction of a deposited film's stress.", "gpa": -2.0}, "thermal_conductivity": {"method": "Calculated by the harmonic theory of Allen and Feldman, in r²SCAN+rVV10 without spin, by our plane-wave PAW DFT code. That relaxed the cell's atoms again at its volume, to 0.003 eV/Å, and found its force constants by perturbation theory, at 500 eV and the k-point (¼, ¼, ¼). They were interpolated to 4×4×4 wavevectors. The long-ranged forces of the Born charges are left out in this cell, where the filled and empty levels at that k-point, which may be a defect's, lie within 0.5 eV, and the levels there are smeared by 0.05 eV. A mode's diffusivity sums its couplings to the others by the heat flux, and we gave that sum's delta function a Gaussian's standard deviation of 2.2 meV, which is four spacings of the lower half of the modes. The modes have Bose–Einstein statistics, and the structure is frozen at every temperature. Anharmonicity, the long free paths of sound waves, any electrons' heat and a film's interfaces are left out.", "known_error": "It failed its check, and can read far too low. For 17 films of silicon nitride, silicon and carbon at room temperature, it gave a median 0.7 of the measured value, and 0.4 to 1.0 for eight in ten. It told them apart no better than one constant does. Hydrogenated silicon came out at a third of the measured value, and a bulk diamond-like carbon at under a tenth. Three carbon films read 0.8 to 1.5 at room temperature, and 0.4 to 0.9 at 100 K.", "cautions": ["Some of these results are doubtful; see the notes after them."], "at_300_k_w_per_m_k": 1.02, "along_x_y_and_z_at_300_k_w_per_m_k": [1.13, 1.22, 0.702], "by_temperature_w_per_m_k": {"100 K": 0.39, "150 K": 0.61, "200 K": 0.783, "250 K": 0.915, "300 K": 1.02, "400 K": 1.16, "500 K": 1.25, "600 K": 1.31}, "notes_on_the_results": {"cautions": ["In this cell, halving or doubling the Gaussian changes the value at 100 K by 12%."]}}, "run_times": ["r²SCAN+rVV10 relaxation, perturbation theory and Allen–Feldman sums in our DFT code (102 atoms): 410 s on 16 vCPUs (AMD EPYC)."]}